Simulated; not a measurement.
{"step": "OCHC(C)CHO* → CHC(C)CHO* + O*", "face": "Ir(100)", "about": "Part of a network of reactions for the thermal atomic layer deposition of Ir on itself. The slab was cut from the crystal at rev-vdW-DF2's lattice (a = 3.859 Å), and is 7.7 Å thick, with its lowest 60% of atoms held. In rev-vdW-DF2 its surface energy is 22% above that of the lowest face that was tried, (111). In rev-vdW-DF2's tests of this slab with Cl, CO and an adatom, a finer k-mesh than the energies' moved an energy of adsorption by up to 0.009 eV (0.5%), a wider cell (where the site was the same) by 0.02 eV (0.9%), and more held layers by 0.06 eV (3.3%), where the percentages are of those energies' mean size. This face is as it was cut. A real clean Ir(100) takes on a denser, nearly hexagonal top layer, which many adsorbates undo, and which wasn't calculated.", "method": "Plane-wave PAW DFT in our DFT code. rev-vdW-DF2 made the structures and vibrations, from starts that learned potentials proposed, and r²SCAN+rVV10, optB88-vdW and RPBE are single points on those structures. optB88-vdW is close kin to rev-vdW-DF2, so their agreement shows little, and RPBE has no dispersion, so it binds large fragments too weakly. A star marks what is adsorbed. Each fragment is alone in its cell on a clean face, where a film that grows is crowded and rough. Energies are electronic, with no zero-point energy unless they say so. The slab is Ir80, with its lowest 48 atoms held, in a cell of 1.19 nm² by 25 Å, with a dipole correction. Its k-mesh is 2×2 shifted for structures and 3×3 shifted for energies, which are extrapolated from a Gaussian smearing of 0.2 eV. Each energy had a search for lower electronic states. rev-vdW-DF2's also tested for a magnet, and the other methods have spin only where it found one. Wavenumbers are with the slab held still, so by the reduced mass the stretch of a bond to one of its atoms is too low, by up to about half where that atom is much the lighter. Reactants and products are each at their lowest found, and apart, from runs that aren't among those timed here. Atoms count as bonded within 1.22 times the sum of their covalent radii plus 0.1 Å, and hollows of different stacking aren't told apart.", "search": "The learned potential PET-MAD began 18 scans and 40 guesses with the bonds half made, and refined the lowest, which it also tried at 24 other places. Another learned potential climbed from 32 copies of the lowest tops. DFT tried 3 of the lowest paths, and a lower one may exist. Moves between sites and conformers are taken to be faster than the step. One calculator jumped between all these structures, which is the likely cause of any warning on its trajectory's energy.", "known_errors": ["Against 15 barriers of small molecules on Ru, Rh, Ir and NiAl, derived from measurements (three are those of functionals that match molecular beams, one of them RPBE), the mean absolute error was 0.41 eV (46% of the mean size) in rev-vdW-DF2, 0.50 (55%) in r²SCAN+rVV10, 0.35 (39%) in optB88-vdW and 0.16 (18%) in RPBE. On average rev-vdW-DF2 put the 7 from the gas 0.56 eV (77%) too low, the 5 splittings on the surface 0.29 eV (31%) too low and the 3 recombinations 0.28 eV (22%) too high. In rev-vdW-DF2, 29 differences between them of over 0.2 eV (0.87 on average) were 58% off, and 86% had the right sign. So rev-vdW-DF2 missed our pass mark (0.2 eV and 25%, with differences under 50% off and 85% right in sign). RPBE met it. Trends between faces are barely tested. No measured case had a halogen, a precursor or a large ligand, or was on Mo or a silicide.", "A random 162 steps were searched again on PET-MAD alone, about three times as hard and from another seed. In rev-vdW-DF2 its top was over 0.1 eV lower (about 14% of a typical barrier) in 24, and that much higher in 11. Only 10 of the lower ones were converged saddles that lead to the products, and those were at most 0.5 eV lower.", "As a test of the program alone, VASP made r²SCAN+rVV10 single points on the same structures for 1099 steps of smaller fragments without spin. Its barriers differed from our DFT code's by a mean 0.004 eV (0.6% of their mean size), and by at most 0.03."], "outcome": "The top is a saddle that was converged on DFT's forces, with a negative curvature along its mode. DFT relaxations from its two sides gave the structures before and after it. Those could stop at 0.05 eV/Å, so either may be a shelf and no true minimum.", "top_above_the_reactants_eV": {"rev-vdW-DF2": 1.5, "r²SCAN+rVV10": 1.56, "optB88-vdW": 1.56, "RPBE": 1.54, "range": "0.06 eV, 4% of their mean size (0.06 eV without RPBE)"}, "reaction_energy_eV": {"rev-vdW-DF2": 0.68, "r²SCAN+rVV10": 0.64, "optB88-vdW": 0.68, "RPBE": 0.66, "range": "0.04 eV, 6% of their mean size (0.04 eV without RPBE)", "signs": "agree"}, "rates": {"about": "By transition-state theory, at kT/h over the highest in free energy of the top and the two sides, with no tunnelling, diffusion or count of equivalent paths. Where two fragments meet, a constant is per site, and is to be multiplied by both coverages. The adsorbate's atoms vibrate harmonically on a rigid slab, with imaginary modes and those under 50 cm⁻¹ raised to that, which understates the entropy of what is loosely bound.", "°C": [200, 300, 400], "forward": {"rev-vdW-DF2_zero_point_change_to_the_top_eV": -0.14, "rev-vdW-DF2_prefactor_over_the_top_at_300_°C_per_s": "2.4e+13", "log10_rate_constant_per_s": {"rev-vdW-DF2": [-1.3, 1.4, 3.2], "r²SCAN+rVV10": [-1.9, 0.8, 2.8], "optB88-vdW": [-1.8, 0.9, 2.8], "RPBE": [-1.7, 1.0, 3.0], "range": [0.6, 0.6, 0.4], "range_without_RPBE": [0.6, 0.6, 0.4]}}, "backward": {"rev-vdW-DF2_zero_point_change_to_the_top_eV": -0.04, "rev-vdW-DF2_prefactor_over_the_top_at_300_°C_per_s": "5.7e+12", "log10_rate_constant_per_s": {"rev-vdW-DF2": [4.4, 5.9, 6.9], "r²SCAN+rVV10": [3.3, 5.0, 6.2], "optB88-vdW": [3.8, 5.4, 6.5], "RPBE": [3.8, 5.4, 6.5], "range": [1.1, 0.9, 0.7], "range_without_RPBE": [1.1, 0.9, 0.7]}}}, "in_rev-vdW-DF2": {"apart": {"OCHC(C)CHO*": "C to 4 Ir; O to 1 Ir (×2)", "CHC(C)CHO*": "C to 2 Ir (×2); C to 1 Ir", "O*": "O to 2 Ir"}, "along_the_path": {"before": {"eV_against_the_top_on_the_structures_mesh": -0.61, "parting_C6–O8_Å": 1.42, "bonded": "C to 4 Ir; C to 1 Ir (×2); O to 2 Ir"}, "top": {"eV_against_the_top_on_the_structures_mesh": 0.0, "parting_C6–O8_Å": 2.02, "bonded": "C to 4 Ir; C to 1 Ir (×2); O to 2 Ir"}, "after": {"eV_against_the_top_on_the_structures_mesh": -0.79, "parting_C6–O8_Å": 2.79, "bonded": "C to 2 Ir (×2); C to 1 Ir; O to 2 Ir"}}, "at_the_top": {"bonds_to_the_slab_Å": {"C1–Ir(s)": [2.04, 2.1, 2.19, 2.39], "C2–Ir(s)": [2.21], "C6–Ir(s)": [1.99], "O8–Ir(s)": [2.0, 2.0]}, "own_bonds_Å": {"C1–C2": 1.48, "C2–C3": 1.49, "C3–H4": 1.12, "C3–O5": 1.21, "C2–C6": 1.46, "C6–H7": 1.09}, "bader_charge_e": -1.14, "bader_charges_e": {"C1": -0.42, "C2": -0.07, "C3": 1.01, "H4": 0.04, "O5": -1.05, "C6": -0.03, "H7": 0.13, "O8": -0.74}, "work_function_eV": {"clean": 5.81, "with_it": 6.01}, "d_band_centre_of_the_bonded_atoms_when_clean_eV": -2.02, "largest_move_of_a_slab_atom_Å": 0.14, "wavenumbers_cm-1": "366i 59 87 203 210 246 301 350 380 436 457 518 595 685 819 888 939 1038 1149 1223 1332 1696 2781 3086", "structure_Å": "C1 0.00 0.00 1.05; C2 -0.28 -1.10 1.99; C3 -1.27 -1.00 3.10; H4 -1.96 -0.13 3.01; O5 -1.31 -1.79 4.02; C6 0.81 -2.07 1.88; H7 1.32 -2.52 2.73; O8 0.16 -3.93 1.46; Ir(s) -1.29 -1.47 0.06; Ir(s) -1.26 1.26 0.06; Ir(s) 1.56 -1.55 0.11; Ir(s) 1.46 1.17 0.08; Ir(s) -1.29 -4.19 0.11; Ir(s) 1.56 -4.26 0.07"}}, "run_times": ["a search for a fragment's poses with the learned potential PET-MAD (88 atoms): 964 s on 16 vCPUs (AMD EPYC).", "a search for a step's saddles with the learned potential PET-MAD (88 atoms): 1,143 s on 16 vCPUs (Intel Xeon).", "rev-vdW-DF2 search for a saddle and its ends in our DFT code, with the learned potential PET-MAD choosing the steps (88 atoms): 1,642 s on 16 vCPUs (AMD EPYC).", "rev-vdW-DF2 relaxation of a slab in our DFT code (80 atoms): 58 s on 16 vCPUs (Intel Xeon).", "rev-vdW-DF2 single point on a slab in our DFT code, with a search for lower electronic states, 3 runs (80 to 88 atoms): 29 to 641 s each on 16 vCPUs (AMD EPYC).", "r²SCAN+rVV10 single point on a slab in our DFT code, with a search for lower electronic states, 2 runs (80 to 88 atoms): 193 to 518 s each on 16 vCPUs (AMD EPYC, Intel Xeon).", "optB88-vdW single point on a slab in our DFT code, with a search for lower electronic states, 2 runs (80 to 88 atoms): 49 to 122 s each on 16 vCPUs (AMD EPYC, Intel Xeon).", "RPBE single point on a slab in our DFT code, with a search for lower electronic states, 2 runs (80 to 88 atoms): 56 to 57 s each on 16 vCPUs (AMD EPYC).", "searches for saddles and their ends with a learned potential, and not DFT (88 atoms): 14 s on one shared H100.", "rev-vdW-DF2 force constants of an adsorbate by finite differences in our DFT code, 2 runs (88 atoms): 630 to 711 s each on 16 vCPUs (Intel Xeon)."]}